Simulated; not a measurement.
{"formula": "Rb2Sr2IrO6", "space_group": "C2/m", "property": "Mössbauer parameters", "of": {"nucleus": "193Ir"}, "method": {"name": "r²SCAN", "program": "dft", "known_error": "These runs use the DFT code's usual PAW data, as the ground state did."}, "notes": ["The hyperfine field rests on the calculated magnetic order, leaves out its orbital and dipolar parts, which can be as large, and isn't given as a value. It has hardly been tested at this nucleus, and may be several times off.", "Spin–orbit coupling is left out, which can move the gradients at and beside Ir. In our tests it moved some heavy elements' by next to nothing, and Bi's in Bi₂Se₃ by over half.", "The gradients are those of the magnetic state, whose order, uneven filling of the orbitals or slight distortion can give a site a gradient or an asymmetry that the structure's symmetry forbids.", "The gradient at Ir depends on how its open d shell is filled, which spin–orbit coupling, left out here, can change. In our tests on four salts of Fe with nearly degenerate d orbitals, the splittings were mostly 1.6 to 3 times too large.", "The remaining notes are on the crystal's structure and ground state.", "With spin–orbit coupling a gap in r²SCAN is usually too narrow, so it needn't be nearer the real one than the gap without.", "The magnetic orders were compared without spin–orbit coupling, which is strong on Ir, and can change which is lowest.", "r²SCAN can choose the wrong magnetic order, or give one to a crystal that really has none."], "caution": "The crystal's structure or ground state is in some doubt; see the notes after the results.", "values": {"sites": {"Ir": {"isomer_shift_mm_per_s": 0.68, "quadrupole_splitting_mm_per_s": 0.18, "Vzz_1e21_V_per_m2": 1.17, "asymmetry": 0.2, "Vzz_axis": "at 47° to its shortest bond (to O)", "contact_hyperfine_field_T": null}}}, "structure": {"cell": {"a": 6.131, "b": 10.26, "c": 6.765, "beta": 106.01}, "sites": [["Rb", "4g", 0, 0.1668, 0], ["Sr", "4h", 0, 0.3374, 0.5], ["Ir", "2c", 0, 0, 0.5], ["O", "4i", 0.2079, 0, 0.3254], ["O", "8j", 0.1861, 0.137, 0.6675]], "relaxed_in": "r²SCAN", "starting_structure": "a calculated one from the Alexandria database"}, "ground_state": {"method": "r²SCAN", "program": "dft", "energy_above_hull_meV_per_atom": 43, "magnetic_order": "antiferromagnetic"}, "notes_on_the_results": {"notes": ["The parameters are for atoms at rest. Velocities are for the γ ray of 73 keV. The splitting has the sign of eQVzz, for the ground level's tabulated quadrupole moment Q of +751 mb (Stone, IAEA, INDC(NDS)-0833, 2021).", "At Ir the calculation gives a contact hyperfine field of size 89.9 T.", "By Löwdin's projections in the DFT code, Ir's d orbitals hold 6.55 electrons, and dxy + dx²−y² − (dxz + dyz)/2 − dz² is −0.03, with z along the axis of Vzz. These counts move charge from anions to cations, so they compare only between sites with like neighbours, and to about 0.03 electron. A positive imbalance makes Vzz more positive, but uneven p orbitals, which aren't counted, often outweigh it.", "The isomer shift is against Ir metal, from the density at the nucleus by a straight line that is fitted to the measured shifts of 7 sites. So few sites make the known error itself unsure, and five of them are complex ions, which we calculated in salts of our own choice.", "The remaining notes are on the crystal's structure and ground state.", "Without a U, the gap in r²SCAN of a compound with moments on an open d shell can be several times too narrow."]}, "run_times": {"this_property": ["r²SCAN single point with electric field gradients (22 atoms, 96 k-points, spin-polarised): 2.6 min on 4 vCPUs (Intel Xeon).", "r²SCAN single point (22 atoms, 96 k-points, spin-polarised): 75 s on 16 vCPUs (Intel Xeon).", "Together these used 31 vCPU-minutes."]}}